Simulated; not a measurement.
{"formula": "V2Pd5Au", "space_group": "Pbam", "property": "Bader charges", "method": {"name": "r²SCAN, with Bader's analysis of the density", "program": "our DFT code", "known_error": "In our tests on over 100 crystals, our DFT code's and VASP's mean charges of an element differed by 0.01 e in the median, and by about 0.3 e at most, in perchlorates, where our DFT code's match a calculation with all the electrons."}, "notes": ["A Bader charge is not an oxidation state: in a salt it's usually smaller, and in an alloy it also counts how the atoms share the space.", "Our own script averages the atoms' charges, and gives any maximum of the density on a bond between two like atoms of a non-metal or metalloid to those atoms.", "Electrons between the atoms, as in an electride, count as an atom's unless the density has a maximum there.", "The values leave out spin–orbit coupling.", "The remaining notes are on the crystal's structure and ground state.", "r²SCAN can give a metal moments that are too large, or that the real one lacks, and can choose the wrong order."], "structure": {"cell": {"a": 5.516, "b": 11.043, "c": 3.949}, "sites": [["V", "4g", 0.231, 0.1287, 0], ["Pd", "2b", 0, 0, 0.5], ["Pd", "4g", 0.2408, 0.3739, 0], ["Pd", "4h", 0.0089, 0.7513, 0.5], ["Au", "2d", 0, 0.5, 0.5]], "relaxed_in": "r²SCAN", "starting_structure": "a calculated one from the Alexandria database"}, "values": {"mean_charges_e": {"V": 1.26, "Pd": -0.39, "Au": -0.56}, "mean_basin_volumes_Å3": {"V": 10.3, "Pd": 16.2, "Au": 18.5}}, "ground_state": {"method": "r²SCAN", "program": "our DFT code", "energy_above_hull_meV_per_atom": 2, "magnetic_order": "antiferromagnetic"}, "run_times": {"this_property": ["Our DFT code, r²SCAN single point with Bader charges (32 atoms, 200 k-points, spin-polarised): 3.0 min on 16 vCPUs (Intel Xeon)."]}}